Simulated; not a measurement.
{"formula": "Ba2YbCu3O7", "space_group": "Pmmm", "property": "surface energy and work function", "of": {"face": "(0 0 1)", "terminations": ["Cu, with 2 O at 0.27 Å beneath it as cut", "Ba, with O at 0.27 Å beneath it as cut"]}, "method": {"name": "r²SCAN on a slab", "program": "dft", "known_error": "In our r²SCAN tests on four faces of Fe and Ni, work functions were 0.25 to 1.0 eV too low, and Fe's mean surface energy matched measurement; other magnets' are untested."}, "notes": ["The slab was started in the crystal's magnetic order, and no other was tried at the face.", "Its f electrons can settle in other orbitals than the crystal's, which isn't checked directly. In our tests that moved a metal's surface energy by about 0.1 J/m², and made an oxide's far too high.", "The surface stress is rough: in our test on one face of a metal, it went from 0.8 to 1.9 N/m with the mesh and the thickness.", "The moments are sizes, for each element's outermost atoms, however deep those lie. Each is within a sphere whose radius is about 0.4 of its atom's shortest bond, so a change in that bond at the face changes the value by that alone.", "The cut breaks 27.3 Ba–O (2.98 to 3.00 Å) and 6.8 Cu–O (2.30 Å) bonds per nm², for the two new faces together.", "The slab's two sides differ, so its energy and stress are their means, and any pair of numbers is in the order of the terminations.", "The slab is bare and stoichiometric. A learned potential (PET-OMat) chose its cut and starting positions, from which r²SCAN relaxed it, with its middle held. A reconstruction may have been missed, and no other thickness was tried.", "The values leave out spin–orbit coupling.", "The remaining notes are on the crystal's structure and ground state.", "r²SCAN binds trivalent Yb too weakly, by about 0.6 eV for each Yb atom beyond its usual error, and divalent YbCl₂ by 0.4, in our tests against measurement. It also puts Yb's filled 4f levels too high, which narrows the gap of a compound of divalent Yb or closes it. r²SCAN binds monovalent Cu in oxides too weakly against divalent Cu and the metal, by about 0.1 eV for each Cu atom in our test against measurement. So it makes Cu₂O unstable against CuO and Cu, though the real one is stable.", "r²SCAN can give a metal moments that are too large, or that the real one lacks, and can choose the wrong order."], "caution": "The crystal's structure or ground state is in some doubt; see the notes after the results.", "structure": {"cell": {"a": 3.801, "b": 3.858, "c": 11.616}, "sites": [["Ba", "2q", 0, 0, 0.3173], ["Yb", "1a", 0, 0, 0], ["Cu", "1h", 0.5, 0.5, 0.5], ["Cu", "2t", 0.5, 0.5, 0.1427], ["O", "1d", 0.5, 0, 0.5], ["O", "2r", 0, 0.5, 0.1197], ["O", "2s", 0.5, 0, 0.12], ["O", "2t", 0.5, 0.5, 0.3406]], "relaxed_in": "r²SCAN", "starting_structure": "a calculated one from the Open Quantum Materials Database", "slab": {"atoms": 26, "thickness_A": 11.6, "surface_cell": {"a": 5.42, "b": 5.42, "gamma": 90.9}}}, "values": {"mean_surface_energy_J_per_m2": 0.75, "work_function_eV": [5.7, 1.87], "mean_tensile_surface_stress_averaged_over_directions_N_per_m": 1.7, "outer_atoms_move_out_from_slab_middle_A": [{"Cu": 0.0}, {"Ba": -0.17}], "moment_within_spheres_of_topmost_atoms_μB": [{"Cu": 0.26, "Yb": 0.9}, {"Cu": 0.01, "Yb": 0.9}], "their_moment_within_spheres_in_the_crystal_μB": [{"Cu": 0.41, "Yb": 0.88}, {"Cu": 0.0, "Yb": 0.88}]}, "ground_state": {"method": "r²SCAN", "program": "dft", "energy_above_hull_meV_per_atom": 9, "magnetic_order": "antiferromagnetic"}, "notes_on_the_results": {"notes": ["The remaining notes are on the crystal's structure and ground state.", "With an open 4f shell on Yb, the crystal may really have a gap: in our tests r²SCAN left none in NaYbS₂, to which HSE06 gave 2.2 eV.", "Spin–orbit coupling takes the ground state's density of states at the Fermi level from 0.20 to 0.13 per eV per atom."]}, "run_times": {"this_property": ["The learned potential PET-OMat, first guess at the structure, which DFT may not use (26 atoms): 12 s on 4 vCPUs (AMD EPYC).", "The learned potential PET-OMat, screening and relaxations of candidate slabs, 4 runs: from 44 s (at most 96 atoms, 1 face) to 3.6 min (at most 127 atoms, 5 faces) on 16 vCPUs (AMD EPYC), summing to 8.7 min.", "r²SCAN relaxation in a fixed cell, 5 runs (spin-polarised, cell with vacuum): from 1.7 min (26 atoms, 49 k-points, 5 steps) to 15 min (78 atoms, 15 k-points, 7 steps) on 16 vCPUs (AMD EPYC), summing to 50 min.", "r²SCAN single point, 8 runs (spin-polarised): from 1.9 min (26 atoms, 100 k-points, cell with vacuum) to 17 min (78 atoms, 40 k-points, cell with vacuum) on 16 vCPUs (AMD EPYC), summing to 71 min.", "Together these used 35 vCPU-hours.", "These runs were for 5 cuts of its faces together."]}}